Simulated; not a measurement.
{"formula": "Ba2CuAg", "space_group": "Amm2", "property": "relaxed structure and formation energy", "method": {"name": "r²SCAN", "program": "dft", "known_error": "On alloys and other crystals with few anions or none in our tests, it missed measured formation enthalpies by 0.05 eV per atom and volumes by 1.5% on average. Its competing phases and elements may have used any of our builds. Put on one zero, their energies agreed within 0.13 meV per atom in nine of ten, but about one magnetic run in fifty ended in another state."}, "notes": ["A learned potential took the relaxation's first steps, and DFT finished it. No distortion of lower symmetry was looked for, except any that an order of spins or orbitals brings, so the crystal may be unstable against one.", "The hull is built from a list of measured and predicted phases of these elements, in the same method. Most of those were relaxed by a learned potential and then loosely by DFT, which in a few left the potential's cell as it was.", "In our tests the cohesive energies of 22 transition metals missed by 0.4 eV per atom on average, and a compound carries its elements' errors in proportion.", "The states at the Fermi level are averaged over about 0.1 eV.", "A label such as Ba1 counts that element's sites, in the structure's order.", "The formation energy is relative to bcc Ba, fcc Cu and fcc Ag."], "values": {"formation_energy_eV_per_atom": -0.105, "energy_above_hull_meV_per_atom": 48, "cohesive_energy_eV_per_atom": 2.81, "band_gap_eV": 0.0, "states_at_fermi_level_per_eV_per_atom": 0.75, "unenhanced_sommerfeld_coefficient_mJ_per_K2_per_mol_of_atoms": 1.76, "density_g_per_cm3": 5.34, "volume_Å3_per_atom": 34.66, "magnetic_order": "none", "dimensions_of_bonding": 3, "is_polar": true, "nearest_neighbours_Å": {"Cu–Ag": 2.76, "Ba–Cu": 3.35, "Ba–Ag": 3.37}, "neighbours": {"Ba1": "3 Cu (2 at 3.35 and 1 at 3.87 Å), 4 Ag at 3.47 Å and 6 Ba (2 at 4.18 and 4 at 4.37 Å)", "Ba2": "3 Ag (2 at 3.37 and 1 at 3.84 Å), 4 Cu at 3.48 Å and 6 Ba (2 at 4.18 and 4 at 4.37 Å)", "Cu": "2 Ag at 2.76 Å (119° apart) and 7 Ba (2 at 3.35, 4 at 3.48 and 1 at 3.87 Å)", "Ag": "2 Cu at 2.76 Å (119° apart) and 7 Ba (2 at 3.37, 4 at 3.47 and 1 at 3.84 Å)"}, "lowest_mixture_of_other_formulas": [{"formula": "BaAg", "space_group": "Pnma", "share_of_atoms": 0.5, "formation_energy_eV_per_atom": -0.267, "structure_is_from": "the Materials Project"}, {"formula": "BaCu", "space_group": "P6_3/mmc", "share_of_atoms": 0.5, "formation_energy_eV_per_atom": -0.039, "structure_is_from": "the Materials Project"}], "energy_above_that_mixture_meV_per_atom": 48}, "structure": {"cell": {"a": 4.741, "b": 4.653, "c": 12.568}, "sites": [["Ba", "2a", 0, 0, 0], ["Ba", "2b", 0.5, 0, 0.2743], ["Cu", "2a", 0, 0, 0.692], ["Ag", "2b", 0.5, 0, 0.5799]], "relaxed_in": "r²SCAN", "before_relaxation": {"source": "a calculated one from the Alexandria database", "space_group": "Amm2", "cell": {"a": 4.792, "b": 4.692, "c": 12.684}, "sites": [["Ba", "2a", 0, 0, 0], ["Ba", "2b", 0.5, 0, 0.2742], ["Cu", "2a", 0, 0, 0.6935], ["Ag", "2b", 0.5, 0, 0.5782]]}}, "notes_on_the_results": {"notes": ["Another structure of this formula, one from OQMD in space group Pmc2_1, lies 6 meV per atom below the crystal. That structure has a formation energy of −0.111 eV per atom and 33.9 Å³ per atom, and is listed with 8 atoms in its primitive cell. On its own mesh of k-points, that structure's gap is zero in r²SCAN.", "No lower state came from starting with parallel or opposed spins."]}, "run_times": {"relaxation_and_ground_state": ["The learned potential PET-MAD, first guess at the structure, which DFT may not use (4 atoms): 9 s on 4 vCPUs (AMD EPYC).", "r²SCAN single point, 10 runs: from 5 s (4 atoms, 240 k-points, light settings) to 61 s (8 atoms, 120 k-points, spin-polarised, light settings) on 4 vCPUs, summing to 3.9 min.", "r²SCAN single point (8 atoms, 144 k-points, spin-polarised, light settings): 25 s on 16 vCPUs (Intel Xeon).", "r²SCAN relaxation (4 atoms, 270 k-points, 4 steps): 18 s on 4 vCPUs (Intel Xeon).", "r²SCAN relaxation (4 atoms, 1,512 k-points, 5 steps): 31 s on 16 vCPUs (Intel Xeon).", "r²SCAN single point with band energies (4 atoms, 420 k-points, bands at 284 k-points): 27 s on 4 vCPUs (Intel Xeon).", "Together these used 34 vCPU-minutes."]}}